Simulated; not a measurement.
{"formula": "Rb3PCl6", "space_group": "P2_1/c", "property": "relaxed structure and formation energy", "method": {"name": "r²SCAN+rVV10", "program": "dft"}, "notes": ["A learned potential took the relaxation's first steps, and DFT finished it. No distortion of lower symmetry was looked for, except any that an order of spins or orbitals brings, so the crystal may be unstable against one.", "The hull is built from a list of measured and predicted phases of these elements, in the same method. Most of those were relaxed by a learned potential and then loosely by DFT, which in a few left the potential's cell as it was.", "A label such as Rb1 counts that element's sites, in the structure's order.", "The formation energy is relative to bcc Rb, black P (measured enthalpies usually start from red P or else from white P, which lies higher) and Cl₂ molecules.", "The gap of a halide in r²SCAN+rVV10 is typically 25 to 35% too narrow, by our tests."], "structure": {"cell": {"a": 7.29, "b": 7.851, "c": 12.922, "beta": 124.41}, "sites": [["Rb", "2a", 0, 0, 0], ["Rb", "4e", 0.2809, 0.0772, 0.7534], ["P", "2d", 0.5, 0, 0.5], ["Cl", "4e", 0.1876, 0.0272, 0.284], ["Cl", "4e", 0.2677, 0.6607, 0.0447], ["Cl", "4e", 0.3973, 0.2335, 0.0519]], "relaxed_in": "r²SCAN+rVV10", "before_relaxation": {"source": "a guess, made by putting other elements into a known structure and scaling its cell", "space_group": "P2_1/c", "cell": {"a": 7.635, "b": 8.003, "c": 13.278, "beta": 124.46}, "sites": [["Rb", "2a", 0, 0, 0], ["Rb", "4e", 0.2742, 0.0686, 0.7512], ["P", "2d", 0.5, 0, 0.5], ["Cl", "4e", 0.1791, 0.0366, 0.2847], ["Cl", "4e", 0.2842, 0.672, 0.0509], ["Cl", "4e", 0.3989, 0.2368, 0.0611]]}}, "values": {"formation_energy_eV_per_atom": -1.644, "energy_above_hull_meV_per_atom": 75, "cohesive_energy_eV_per_atom": 3.04, "band_gap_eV": 3.33, "gap_is_direct": false, "least_direct_gap_eV": 3.37, "density_g_per_cm3": 2.72, "volume_Å3_per_atom": 30.5, "magnetic_order": "none", "dimensions_of_bonding": 3, "is_polar": false, "nearest_neighbours_Å": {"P–Cl": 2.42, "Rb–Cl": 3.12}, "neighbours": {"Rb1": "6 Cl (2 at 3.12 and 4 at 3.16 Å) [RbCl₆ octahedron, angles 87 to 93°]", "Rb2": "8 Cl at 3.24 to 3.72 Å [1 more Cl at 4.25 Å]", "P": "6 Cl (2 at 2.42, 2 at 2.43 and 2 at 2.44 Å)", "Cl1": "1 P at 2.42 Å and 3 Rb (1 at 3.12, 1 at 3.25 and 1 at 3.27 Å)", "Cl2": "1 P at 2.43 Å and 4 Rb at 3.16 to 3.72 Å", "Cl3": "1 P at 2.44 Å and 4 Rb at 3.16 to 3.66 Å"}, "lowest_mixture_of_other_formulas": [{"formula": "RbCl", "space_group": "Pm-3m", "share_of_atoms": 0.6, "formation_energy_eV_per_atom": -2.282, "structure_is_from": "the Materials Project"}, {"formula": "PCl3", "space_group": "P2_12_12_1", "share_of_atoms": 0.4, "formation_energy_eV_per_atom": -0.875, "structure_is_by_analogy": true}], "energy_above_that_mixture_meV_per_atom": 75}, "notes_on_the_results": {"notes": ["The RbCl in the mixture lies 5 meV per atom below its usual form, which is in space group Fm-3m (COD 9009736).", "Another structure of this formula, one built by analogy with a form of Rb₃BiCl₆, in space group Fm-3m, lies 38 meV per atom above the crystal.", "No moments survive from a start with parallel spins.", "The band gap is indirect, from the zone-boundary point k = (0, 0.5, 0.5) to the zone-boundary point k = (0.5, 0, −1). The least direct gap lies at the zone-boundary point k = (0.5, 0, −1). Here k is in the reciprocal axes of the conventional cell."], "on_the_method": {"known_error": "On compounds with a large volume per atom in our tests, it missed measured formation enthalpies by 0.06 eV per atom and volumes by 1.7% on average. Its competing phases and elements may have used any of our builds. Put on one zero, their energies agreed within 0.13 meV per atom in nine of ten, but about one magnetic run in fifty ended in another state."}}, "run_times": {"relaxation_and_ground_state": ["The learned potential PET-MAD, first guess at the structure, which DFT may not use (20 atoms): 9 s on 4 vCPUs (Intel Xeon).", "r²SCAN+rVV10 single point, 2 runs (20 atoms): 11 s (72 k-points) and 17 s (18 k-points, spin-polarised) on 16 vCPUs (Intel Xeon).", "r²SCAN+rVV10 relaxation (20 atoms, 18 k-points, 5 steps): 16 s on 16 vCPUs (Intel Xeon).", "r²SCAN+rVV10 single point with band energies, 2 runs (20 atoms, 24 k-points): 12 s (bands at 32 k-points) and 14 s (bands at 55 k-points) on 16 vCPUs (Intel Xeon).", "Together these used 19 vCPU-minutes."]}}